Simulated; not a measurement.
{"formula": "Mg7Si4O14(OH)2", "space_group": "C2", "property": "the elastic constants, and the bulk, shear and Young's moduli", "method": {"name": "small strains, starting from the crystal as relaxed in r²SCAN+D4", "program": "our DFT code", "run_in": "r²SCAN+D4", "as_run": ["Our DFT code strained the relaxed crystal, in r²SCAN+D4."], "by_quantity": ["elastic constant C₁₁, elastic constant C₁₂, elastic constant C₁₃, elastic constant C₃₃, elastic constant C₄₄, elastic constant C₆₆: r²SCAN+D4; in the model cell's axes, which needn't be the real crystal's"], "in_general": "The cell is strained slightly along each independent direction, its atoms are relaxed, and the elastic constants are read from the stresses, in the ground state's own method and magnetic order. The moduli are Hill's means for a dense polycrystal at 0 K. They say how a perfect crystal gives at first, and nothing of when it yields or breaks. Our DFT code, VASP or ABINIT gives the forces and stresses, and our own scripts fit the constants to them. Outside our DFT code they also relax the atoms, and they correct VASP's stress for its cutoff.", "caveats": ["Real hydrous wadsleyite has its Mg vacancies mostly on one site, at random, with H on the O beside them. This is an ordered model of it."]}, "notes": ["Our DFT code strained the relaxed crystal, in r²SCAN+D4."], "values": {"bulk_modulus_in_GPa": 150, "shear_modulus_in_GPa": 98, "Young's_modulus_in_GPa": 242}, "structure": {"cell": {"a": 10.162, "b": 11.568, "c": 5.654, "beta": 126.41}, "sites": [["Mg", "2a", 0, 0, 0], ["Mg", "2a", 0, 0.2683, 0], ["Mg", "2b", 0, -0.0079, 0.5], ["Mg", "4c", 0.2214, 0.634, 0.9802], ["Mg", "4c", 0.2283, 0.3781, -0.0497], ["H", "4c", 0.0673, 0.1691, 0.4121], ["Si", "4c", 0.1369, 0.5049, 0.3818], ["Si", "4c", 0.1338, 0.7608, 0.3885], ["O", "4c", 0.0105, 0.3996, 0.2516], ["O", "4c", 0.0039, 0.8689, 0.2526], ["O", "4c", 0.0181, 0.1287, 0.7676], ["O", "4c", 0.034, 0.6325, 0.2866], ["O", "4c", 0.2489, 0.5068, 0.2592], ["O", "4c", 0.2512, 0.5087, 0.7436], ["O", "4c", 0.2416, 0.754, 0.2644], ["O", "4c", 0.2473, 0.7595, 0.7494]], "relaxed_in": "r²SCAN+D4", "starting_structure": "a guess, made by putting two H in place of one Mg in eight in wadsleyite from the Crystallography Open Database"}, "notes_on_the_results": {"notes": ["Elastic constants in GPa (atoms relaxed under strains of about 1%, x along a and y in the plane of a and b): C₁₁ = 273, C₁₂ = 69.1, C₁₃ = 91.6, C₂₂ = 308, C₂₃ = 76.4, C₃₃ = 297, C₄₄ = 95.3, C₅₅ = 98.8, C₆₆ = 89.8, C₁₅ = −21.7, C₂₅ = 12.7, C₃₅ = −13.5, C₄₆ = 2.4.", "A polycrystal, by Hill's mean: bulk modulus 150 GPa, shear modulus 98.4 GPa, Young's modulus 242 GPa, Poisson's ratio 0.23.", "A scan of these strained cells with the program dftd4 found no sharp step in D4."]}, "run_times": {"this_calculation": ["Our DFT code, r²SCAN+D4 relaxation in a fixed cell for the elastic constants, 9 runs (29 atoms, 72 k-points): from 13 s (3 steps) to 89 s (5 steps) on 16 vCPUs, summing to 4.8 min.", "dftd4, D4 dispersion coefficients under strain (29 atoms): 3 s on 4 vCPUs (AMD EPYC).", "Together these used 77 vCPU-minutes."]}}